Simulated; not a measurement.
{"formula": "Y6RuRh5", "space_group": "Cmmm", "property": "surface energy and work function", "of": {"face": "(0 2 1)", "terminations": ["half a plane of Rh, with Y at 0.42 Å, Rh at 0.83 Å, Y at 1.24 Å and Ru at 1.65 Å beneath it as cut", "half a plane of Rh, with Y at 0.43 Å, Rh at 0.83 Å, Y at 1.23 Å, Rh at 1.66 Å, Y at 2.08 Å, Rh at 2.49 Å, Y at 2.90 Å and Ru at 3.31 Å beneath it as cut"]}, "method": {"name": "r²SCAN on a slab", "program": "dft", "known_error": "In our r²SCAN tests, work functions were 0.2 eV too low on average and up to 0.7 (37 faces of 16 crystals), and five elements' mean surface energies within 21% of measurement; compounds' are untested."}, "notes": ["The surface stress is rough: in our test on one face of a metal, it went from 0.8 to 1.9 N/m with the mesh and the thickness.", "The cut leaves half of one plane on each side, and a face that ends in a whole plane can have very different values.", "The cut breaks 27.1 Y–Rh (2.95 to 2.97 Å), 14.6 Y–Y (3.40 to 3.44 Å), 10.4 Rh–Rh (3.41 to 3.42 Å), 4.2 Ru–Rh (3.41 Å) and 2.1 Y–Ru (2.94 Å) bonds per nm², for the two new faces together.", "The slab's two sides differ, so its energy and stress are their means, and any pair of numbers is in the order of the terminations.", "The slab is bare and stoichiometric. A learned potential (PET-OMat) chose its cut and starting positions, from which r²SCAN relaxed it, with its middle held. A reconstruction may have been missed, and no other thickness was tried."], "structure": {"cell": {"a": 4.823, "b": 14.459, "c": 6.83}, "sites": [["Y", "4k", 0, 0, 0.2485], ["Y", "8n", 0, 0.3341, 0.2492], ["Ru", "2b", 0.5, 0, 0], ["Rh", "2c", 0.5, 0, 0.5], ["Rh", "4i", 0, 0.1666, 0], ["Rh", "4j", 0, 0.1674, 0.5]], "relaxed_in": "r²SCAN", "starting_structure": "a calculated one from the Alexandria database", "slab": {"atoms": 72, "thickness_A": 14.9, "surface_cell": {"a": 9.65, "b": 10.23, "gamma": 103.6}}}, "values": {"mean_surface_energy_J_per_m2": 1.6, "work_function_eV": [3.18, 3.12], "mean_tensile_surface_stress_averaged_over_directions_N_per_m": 1.6, "outer_atoms_move_out_from_slab_middle_A": [{"Rh": -0.48}, {"Rh": -0.49}]}, "ground_state": {"method": "r²SCAN", "program": "dft", "energy_above_hull_meV_per_atom": 0, "magnetic_order": "none"}, "notes_on_the_results": {"notes": ["Another cut of this face gives 1.6 J/m², as the mean of its two sides.", "Another cut of this face gives 1.63 J/m²."]}, "run_times": {"this_property": ["The learned potential PET-OMat, first guess at the structure, which DFT may not use (12 atoms): 7 s on 4 vCPUs (AMD EPYC).", "The learned potential PET-OMat, screening and relaxations of candidate slabs, 3 runs (at most 112 atoms): from 20 s (1 face) to 3.3 min (14 faces) on 16 vCPUs (AMD EPYC), summing to 4.5 min.", "r²SCAN relaxation in a fixed cell, 5 runs (cell with vacuum): from 41 s (24 atoms, 48 k-points, 5 steps) to 5.2 min (72 atoms, 16 k-points, 5 steps) on 16 vCPUs, summing to 14 min.", "r²SCAN single point, 9 runs: from 19 s (12 atoms, 864 k-points) to 8.8 min (72 atoms, 36 k-points, cell with vacuum) on 16 vCPUs, summing to 22 min.", "Together these used 11 vCPU-hours.", "These runs were for 5 cuts of its faces together."]}}